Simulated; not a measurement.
{"formula": "Y6Pd2O", "space_group": "P2_1/c", "property": "plasma frequency and Fermi velocity", "method": {"name": "r²SCAN", "program": "The DFT code and BoltzTraP2 26.3.1", "known_error": "In our tests on 28 metals, its plasma frequencies missed the measured ones by 13% in the median and were mostly too high, most of all in the magnets Fe and FeSn, at 1.7 and 2.6 times the measured."}, "notes": ["BoltzTraP2 interpolated the bands from 2740 irreducible k-points. The sums over the Fermi surface are at 300 K, without spin–orbit coupling. The plasma frequency is Drude's, unscreened. All electrons are taken to have one mean free path λ, which isn't calculated. Correlations that make electrons heavier are left out.", "These are the figures of the magnetic order that is given, and can change much with that order."], "caution": "The crystal's structure or ground state is in some doubt; see the notes after the results.", "structure": {"cell": {"a": 6.428, "b": 6.993, "c": 11.436, "beta": 122.06}, "sites": [["Y", "4e", 0.1172, 0.0293, 0.2427], ["Y", "4e", 0.2345, 0.685, 0.0607], ["Y", "4e", 0.3695, 0.1782, 0.0577], ["Pd", "4e", 0.3088, 0.103, 0.7571], ["O", "2a", 0, 0, 0]], "relaxed_in": "r²SCAN", "starting_structure": "a calculated one from the Alexandria database"}, "values": {"plasma_frequency_eV": 1.56, "rms_fermi_velocity_1e5_m_per_s": 1.66, "resistivity_times_mean_free_path_1e-16_ohm_m2": 35.9, "lowest_plasma_frequency_eV": 1.5, "highest_plasma_frequency_eV": 1.65, "resistivity_times_mean_free_path_along_best_axis_1e-16_ohm_m2": 33.6, "resistivity_times_mean_free_path_along_worst_axis_1e-16_ohm_m2": 38.3, "spin_polarisation_of_current_percent": -11}, "ground_state": {"method": "r²SCAN", "program": "dft", "energy_above_hull_meV_per_atom": 26, "magnetic_order": "ferromagnetic", "kind_of_order_is_decided_in_this_method": false}, "notes_on_the_results": {"notes": ["The plasma frequency is 1.65 eV along [10−1], 1.53 at 21° from the normal to the bc plane and 1.50 along b, with a root mean square of 1.56.", "The resistivity times λ is 33.6 × 10⁻¹⁶ Ω m² at 12° from [10−1], 36.2 at 24° from [101] and 38.3 along b, with a harmonic mean of 35.9.", "The mean plasma frequency is 1.04 eV for the majority spin and 1.16 eV for the minority spin, which add in squares. In these sums the two spins have 0.41 and 0.41 states per eV and atom, with root-mean-square velocities of 1.58 and 1.74 × 10⁵ m/s. With one relaxation time, the current's spin polarisation is 11%, in favour of the minority spin.", "The remaining notes are on the crystal's structure and ground state.", "The magnetic order is undecided, since the lowest states are too close to rank with confidence. DFT often gives a metal weak moments that the real one lacks, so this one's may not be real."]}, "run_times": {"this_property": ["r²SCAN single point with band energies, 16 runs (18 atoms, 245 k-points, spin-polarised): from 2.5 min (bands at 457 k-points) to 5.3 min (bands at 320 k-points) on 16 vCPUs (Intel Xeon), summing to 58 min.", "BoltzTraP2, band interpolation and Boltzmann transport, 5 runs (18 atoms, 20 bands): from 4 s (57 irreducible k-points) to 42 s (2,740 irreducible k-points) on 4 vCPUs (AMD EPYC), summing to 62 s.", "Together these used 15 vCPU-hours."]}}